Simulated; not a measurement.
{"formula": "Mg8IrBi2", "space_group": "C2/m", "property": "orbital make-up of the electronic states", "method": {"name": "r²SCAN, with Löwdin's projections of the states", "program": "our DFT code", "known_error": "In our tests on 61 crystals, our DFT code and VASP agreed within 0.05 eV on a centre and 1 point on a share nine times in ten, but another choice of orbitals often changes a share by 10 to 60% of itself, and typically moves a centre by 0.1 eV, or by 0.3 for an early metal's d and 0.7 for a metal's p."}, "notes": ["Our DFT code projects the states on free atoms' orbitals, made orthogonal by Löwdin's method, and our own script averages over energy, so counts and shares are approximate.", "A shell's centre is the mean energy of the middle 80% of its filled states, over all its element's atoms, and its marks are the means around their 10% and 90% points. Its count includes its share of the bonds, so a formally empty shell has one too.", "Energies are from the Fermi level, and states are counted down to −12 eV, or −17 for Bi 6s and Bi 6p. A shell may have gaps between its marks, so its centre is a mean and needn't be a level. Weight in a distant band can pull a mark far out, and the centre too.", "Densities of states are of both spins, and are converged to about 5%, except beside narrow peaks and in dips. Those at the Fermi level are averaged over about 0.1 eV, so beside a steep edge they take in its tail.", "These states are calculated without spin–orbit coupling, which would split Bi 6p and Ir 5d."], "caution": "Some of these results are doubtful; see the notes after them.", "values": {"filled_shells": {"Ir 5d": {"electrons_per_atom": 8.9, "centre_eV": -2.4, "lower_mark_eV": -3.3, "upper_mark_eV": -1.6}, "Bi 6s": {"electrons_per_atom": 1.9, "centre_eV": -11.56, "lower_mark_eV": -11.9, "upper_mark_eV": -7.6}, "Bi 6p": {"electrons_per_atom": 4.7, "centre_eV": -3.26, "lower_mark_eV": -5.4, "upper_mark_eV": -1.2}}, "states_at_the_fermi_level_per_eV_per_atom": 0.28, "mean_states_per_eV_per_atom_in_ranges_from_the_fermi_level": {"−1.5 to 0 eV": 0.31, "−0.3 to 0 eV": 0.26, "0 to 0.3 eV": 0.33, "0 to 1.5 eV": 0.39}, "shares_at_the_fermi_level_percent": {"Bi 6p": 21, "Ir 5d": 7, "Bi 6s": 1, "the rest": 71}, "states_at_the_fermi_level_per_eV_per_atom_of_its_element": {"Ir 5d": 0.21, "Bi 6s": 0.019, "Bi 6p": 0.32}}, "structure": {"cell": {"a": 23.973, "b": 4.549, "c": 4.627, "beta": 95.58}, "sites": [["Mg", "4i", 0.0573, 0, 0.535], ["Mg", "4i", 0.144, 0, 0.0952], ["Mg", "4i", 0.2509, 0, 0.7793], ["Mg", "4i", 0.4428, 0, 0.9509], ["Ir", "2a", 0, 0, 0], ["Bi", "4i", 0.3456, 0, 0.4112]], "relaxed_in": "r²SCAN", "starting_structure": "a calculated one from the Alexandria database"}, "ground_state": {"method": "r²SCAN", "program": "our DFT code", "energy_above_hull_meV_per_atom": 89, "magnetic_order": "none"}, "notes_on_the_results": {"notes": ["Within 1.5 eV of the Fermi level the density of states, per eV and atom and averaged over about 0.1 eV, is highest (0.48) at +1.25 eV. Within 1.5 eV of the Fermi level it is lowest (0.24) at −0.30 eV.", "The rest of the states lies in shells that aren't named, such as most elements' outer s, or in no orbital, as between the atoms. At the Fermi level it is so large that the named shells are a poor description. Most metals' empty p shells aren't projected on, so their neighbours' counts and shares take in part of that weight."]}, "run_times": {"this_property": ["Our DFT code, r²SCAN single point with density of states (11 atoms, 8×8×8 k-mesh, 3,150-point k-mesh for the density of states): 79 s on 16 vCPUs (AMD EPYC)."]}}